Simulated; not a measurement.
{"material": "amorphous Ge₂₀Si₁₆Sb₇Se₅₇", "nominal_atomic_percent": {"Ge": 20.0, "Sb": 7.0, "Se": 57.0, "Si": 16.0}, "how_its_cells_were_made": "A learned potential (a NEP) cooled 6 melts of about 100 atoms (starting temperature 1200 K) at 0.7 K/ps, under 0.3 GPa, and another, PET-MAD, annealed them. VASP, in r²SCAN+rVV10 without spin, then relaxed each glass's atoms and volume at 0 K. The melts were cooled under a load, which was chosen to bring six trial glasses near their measured densities. So fast a quench leaves more disorder than a real glass has, and the composition may really crystallise or unmix.", "cell": "Number 4 of 6. One cell's values scatter about the glass's.", "atoms_in_the_cell": {"Ge": 20, "Sb": 8, "Se": 58, "Si": 16}, "structure": {"method": "A learned potential's quench, last relaxed in r²SCAN+rVV10 by our DFT code.", "cubic_cell_side_angstrom": 14.265, "positions_angstrom": {"Ge": [[9.92, 1.83, 0.87], [6.85, 8.28, 8.67], [0.72, 7.48, 12.7], [11.78, 4.02, 12.48], [3.15, 14.22, 9.04], [3.23, 7.49, 10.86], [4.2, 8.37, 8.61], [6.84, 13.99, 8.63], [13.16, 1.36, 2.35], [10.92, 12.68, 1.72], [11.42, 10.55, 8.77], [12.67, 7.89, 5.35], [0.51, 9.7, 10.0], [1.84, 11.14, 7.24], [8.73, 5.62, 0.59], [6.84, 8.34, 13.33], [3.31, 12.11, 3.87], [4.35, 0.66, 6.02], [1.6, 4.2, 5.8], [10.2, 13.65, 9.08]], "Sb": [[9.34, 10.74, 11.77], [12.34, 5.39, 0.44], [12.07, 11.49, 11.46], [2.46, 6.16, 1.54], [13.63, 14.09, 9.41], [0.81, 4.95, 13.71], [8.74, 11.48, 9.09], [13.05, 2.67, 8.94]], "Se": [[9.68, 8.23, 9.54], [8.4, 8.6, 3.24], [2.57, 9.04, 12.65], [0.75, 5.21, 3.3], [8.57, 13.03, 6.05], [12.74, 2.9, 6.15], [8.54, 12.99, 12.92], [1.45, 13.58, 7.32], [6.94, 10.22, 0.64], [2.5, 13.14, 11.1], [4.1, 5.92, 12.53], [11.57, 5.65, 10.76], [0.77, 2.15, 0.92], [6.14, 3.0, 13.19], [6.48, 1.91, 6.81], [1.3, 3.45, 8.64], [2.84, 2.32, 12.03], [6.36, 6.52, 0.95], [14.1, 9.96, 7.54], [9.52, 1.77, 4.53], [0.85, 7.09, 10.26], [11.62, 3.4, 1.98], [4.77, 12.95, 7.77], [9.6, 4.76, 7.26], [1.03, 12.77, 3.51], [9.73, 2.65, 12.67], [3.25, 10.38, 5.5], [11.84, 0.18, 0.34], [11.74, 12.9, 3.95], [5.8, 0.59, 10.67], [10.77, 9.51, 5.83], [13.47, 2.55, 11.88], [8.65, 13.11, 2.25], [7.83, 5.28, 10.82], [3.75, 3.92, 1.82], [5.03, 13.69, 3.98], [9.61, 1.61, 8.44], [6.45, 6.11, 7.5], [4.1, 4.1, 5.61], [7.13, 9.57, 6.56], [2.77, 7.17, 7.09], [10.98, 10.48, 0.87], [13.0, 6.47, 7.41], [0.07, 9.16, 2.15], [9.4, 7.56, 13.36], [7.59, 5.03, 4.09], [5.66, 11.06, 11.42], [3.49, 10.78, 1.89], [0.24, 11.88, 14.23], [11.16, 5.95, 4.38], [5.01, 13.42, 13.94], [11.45, 14.08, 11.09], [12.05, 12.97, 7.65], [1.62, 1.95, 4.54], [4.72, 3.81, 9.46], [12.83, 8.62, 12.91], [2.92, 10.39, 9.28], [4.8, 7.54, 4.16]], "Si": [[6.8, 6.98, 3.21], [4.71, 13.14, 11.7], [9.06, 6.1, 5.52], [1.25, 11.14, 1.91], [4.63, 6.23, 6.1], [1.76, 3.19, 2.68], [6.62, 11.87, 13.38], [13.18, 10.07, 0.38], [11.76, 4.9, 6.4], [2.97, 2.35, 9.74], [8.8, 8.46, 5.53], [9.64, 13.78, 4.18], [7.99, 4.32, 12.89], [9.59, 6.72, 11.16], [8.54, 1.03, 6.47], [4.54, 3.83, 11.75]]}}, "density": {"method": "The volume that VASP's r²SCAN+rVV10 gave after the learned potential's quench.", "known_error": "It was about 4% under the measured density in 32 chalcogenide glasses and films.", "g_per_cm3": 4.27}, "thermal_conductivity": {"method": "Calculated by the harmonic theory of Allen and Feldman, in r²SCAN+rVV10 without spin, by our plane-wave PAW DFT code. That relaxed the cell's atoms again at its volume, to 0.003 eV/Å, and found its force constants by perturbation theory, at 300 eV and Γ. They were interpolated to 4×4×4 wavevectors, with the long-ranged forces of the Born charges. A mode's diffusivity sums its couplings to the others by the heat flux, and we gave that sum's delta function a Gaussian's standard deviation of 0.44 meV, which is four spacings of the lower half of the modes. The modes have Bose–Einstein statistics, and the structure is frozen at every temperature. Anharmonicity, the long free paths of sound waves, any electrons' heat and a film's interfaces are left out.", "known_error": "It usually reads low, and it failed its check on changes. For about 35 chalcogenide glasses and films at room temperature, it gave a median of about 0.75 of the measured value, and 0.6 to 1.15 for eight in ten. Most bulk selenides read about 0.7, as did Ge₂Sb₂Te₅, the best-measured film, while one laboratory's films and two Te-rich glasses mostly read high. It followed the changes among bulk Ge–Ga–Se glasses, but among like tellurides it did worse than assuming none. Other temperatures are unchecked, and many such glasses soften or crystallise below 600 K.", "at_300_k_w_per_m_k": 0.149, "along_x_y_and_z_at_300_k_w_per_m_k": [0.156, 0.136, 0.155], "by_temperature_w_per_m_k": {"100 K": 0.133, "150 K": 0.142, "200 K": 0.146, "250 K": 0.148, "300 K": 0.149, "400 K": 0.15, "500 K": 0.151, "600 K": 0.151}}, "dielectric_response": {"method": "Perturbation theory in r²SCAN+rVV10 by our DFT code, on one shifted k-point, with the ions' part from the harmonic modes at Γ. One soft mode can dominate that part in a cell.", "known_error": "These weren't checked against measurements, and defect levels in a quenched cell's gap can inflate them. In 99 chalcogenide cells the electronic constant was a median 6% above that of a method in VASP, and the static one 9%.", "electronic_dielectric_constant": 7.92, "static_dielectric_constant": 15.0, "mean_born_charges_e": {"Ge": 2.07, "Sb": 1.35, "Se": -1.54, "Si": 2.33}}, "run_times": ["r²SCAN+rVV10 relaxation, perturbation theory with a field and Allen–Feldman sums in our DFT code (102 atoms): 1,000 s on 16 vCPUs (AMD EPYC)."]}